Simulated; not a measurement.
{"material": "amorphous Sc₀.₇Zn₀.₃O₁.₃₅ on monolayer WS₂", "family": "amorphous insulators on monolayer channels", "design": {"channel": "WS2", "host": "Sc", "guest": "Zn", "share": 0.3, "nitrogen": 0}, "what": "one periodic stack of amorphous Sc₀.₇Zn₀.₃O₁.₃₅ and monolayer WS₂, with two interfaces", "formula": "Sc38W12Zn16H8O77S24", "method": "A stack is periodic, with one perfect trigonal prismatic sheet of 12 formula units between the two faces of a film of the insulator. The film was melted and quenched alone by the learned potential PET-MAD, with every mass set to 25 u, and four hydrogens on each face, which extra anions balance (two H₂O in an oxide). Restraints kept it within 21 Å, the anions apart, and each hydrogen on an anion near its face. That potential, with D3's dispersion, laid the sheet on the film and set the stack's height. Then r²SCAN+rVV10 relaxed its atoms for up to about eight steps at Γ, and r²SCAN at one other k-point lined up the sheet and the film's middle by the potentials at their atoms. The insulator's edges are medians over 6 cells of the glass alone, which PET-MAD quenched and r²SCAN relaxed. They are from PBE0 with 1/ε∞ of exact exchange, in one snapshot of PET-MAD's zero-point and 300 K vibrations. The sheet is cut from the 2H crystal, as r²SCAN+rVV10 relaxes that. Its edges are the free sheet's in HSE06, each moved as spin–orbit coupling moves r²SCAN's. The code is our DFT code, but for the crystal, the spin–orbit shifts and the glass's ε∞, which are VASP's.", "check_against_measurements": {"summary": "This method failed its check, against 20 barriers for holes by photoemission on MoS₂ and WS₂ of one or more layers. A change of insulator was 1.31 eV off (root mean square), where 0.5 was allowed and predicting no change gives 1.28. The values were 1.0 eV off, and the worst, one each of TiO₂ and ZnO, 2.5 eV. Three changes of channel on silica were 0.95 eV off, against 0.57. Six conduction edges by internal photoemission were from 0.4 eV too low to 1.4 eV too high. These figures are from before hydrogen was tethered to the anions in the melt. The channel's gap, which the barrier for electrons subtracts, is unchecked, as are the density, the permittivity and the bonds.", "properties": {}}, "caveats": ["The barriers rest on the dipoles of the film's faces, which the potential and the assumed amount of hydrogen set, and the standard errors leave that out. The potential feels no long-range field, and nothing keeps a film unpolarised. So a stack's barriers are for the film's middle, between faces whose own can differ by 2 eV. An insulator that is grown on a sheet may meet it quite differently, and its screening of the sheet's gap isn't included.", "A stack has a gap if r²SCAN gives it over 0.3 eV at its one k-point. The others are averaged in, and the mean is unsound if they are the majority.", "By our own rule, a cell is partly crystallised if its cations' strongest Bragg peak is over half a perfect crystal's. Glassy ones have 0.15 to 0.4 of it, and some lie between.", "The hybrid's gaps of these glasses can miss those of real films by about 2 eV either way. Silica's is 9.9 eV against a measured 8.9 (Afanas'ev and Stesmans, 2000).", "The quick quench leaves defects in some films, such as molecules of water, or silicon with under four anions."], "this_stack": {"electron_barrier_ev": 1.699, "hole_barrier_ev": 1.434, "r2scan_gap_at_one_k_point_ev": 2.276}, "mean_of_all_stacks": {"electron_barrier_ev": 2.009, "hole_barrier_ev": 1.124, "percent_with_a_gap": 100.0}, "partly_crystallised": false, "strongest_bragg_peak_of_the_cations": 0.292, "closest_pair_across_without_hydrogen": {"atoms": "S–O", "angstrom": 2.74}, "hydrogens_on_no_anion": 0, "quench_ps": 13.8, "structure_from_learned_potential": {"lattice_angstrom": [[10.97, 0.0, 0.0], [-5.485, 9.5, 0.0], [0.0, 0.0, 24.2]], "sites_fractional": [["W", 0.1713, 0.6628, 0.0559], ["S", 0.8393, 0.3294, 0.994], ["S", 0.838, 0.3302, 0.121], ["W", 0.3383, 0.9961, 0.0561], ["S", 0.0045, 0.6629, 0.9911], ["S", 0.0048, 0.6639, 0.1205], ["W", 0.1711, 0.1626, 0.0554], ["S", 0.8375, 0.8288, 0.9917], ["S", 0.8385, 0.8307, 0.1203], ["W", 0.3379, 0.4967, 0.0554], ["S", 0.005, 0.1645, 0.9917], ["S", 0.0037, 0.162, 0.1198], ["W", 0.5043, 0.8295, 0.056], ["S", 0.1712, 0.4963, 0.9911], ["S", 0.1717, 0.496, 0.1205], ["W", 0.5056, 0.3302, 0.0556], ["S", 0.1725, 0.9958, 0.9915], ["S", 0.171, 0.9964, 0.1201], ["W", 0.6707, 0.6626, 0.056], ["S", 0.3389, 0.3296, 0.9912], ["S", 0.3385, 0.3305, 0.1191], ["W", 0.8376, 0.9965, 0.0557], ["S", 0.5045, 0.6631, 0.9912], ["S", 0.504, 0.6628, 0.1203], ["W", 0.6704, 0.1622, 0.0567], ["S", 0.3379, 0.8296, 0.9915], ["S", 0.3378, 0.8295, 0.1207], ["W", 0.8381, 0.4976, 0.0563], ["S", 0.5053, 0.1631, 0.9915], ["S", 0.5042, 0.1638, 0.1208], ["W", 0.005, 0.8296, 0.0557], ["S", 0.6718, 0.4967, 0.991], ["S", 0.6709, 0.4965, 0.1206], ["W", 0.0059, 0.33, 0.0565], ["S", 0.6713, 0.997, 0.9914], ["S", 0.6717, 0.9962, 0.1207], ["Zn", 0.1339, 0.0733, 0.7155], ["Sc", 0.655, 0.594, 0.8152], ["Sc", 0.0245, 0.1775, 0.4634], ["Zn", 0.0968, 0.3857, 0.843], ["O", 0.5169, 0.1112, 0.7778], ["O", 0.9462, 0.5482, 0.7365], ["Sc", 0.3827, 0.8489, 0.398], ["O", 0.0175, 0.554, 0.6153], ["O", 0.4829, 0.6771, 0.6933], ["Sc", 0.8955, 0.8939, 0.3885], ["Sc", 0.8404, 0.787, 0.5012], ["O", 0.6065, 0.3709, 0.3147], ["Zn", 0.3708, 0.2849, 0.6245], ["Sc", 0.3321, 0.4621, 0.7252], ["O", 0.8326, 0.6269, 0.5421], ["O", 0.3489, 0.9946, 0.4671], ["Sc", 0.4717, 0.269, 0.7394], ["Sc", 0.9223, 0.9768, 0.6289], ["O", 0.7623, 0.0062, 0.5891], ["O", 0.9421, 0.885, 0.3107], ["Sc", 0.3596, 0.8536, 0.5206], ["O", 0.7371, 0.6933, 0.7458], ["O", 0.8056, 0.272, 0.7761], ["Sc", 0.2131, 0.0396, 0.4262], ["Sc", 0.6446, 0.6175, 0.675], ["O", 0.8295, 0.2519, 0.3467], ["Sc", 0.5642, 0.7034, 0.4184], ["O", 0.0248, 0.8546, 0.4471], ["O", 0.1998, 0.5291, 0.5429], ["O", 0.9629, 0.0859, 0.7021], ["Sc", 0.1576, 0.1571, 0.8319], ["O", 0.3547, 0.1092, 0.6009], ["O", 0.6872, 0.3757, 0.4309], ["O", 0.6929, 0.8239, 0.8304], ["Sc", 0.059, 0.703, 0.4196], ["Sc", 0.5878, 0.8618, 0.6442], ["O", 0.9153, 0.556, 0.3701], ["O", 0.9627, 0.5271, 0.4749], ["Sc", 0.9439, 0.7408, 0.7309], ["O", 0.4438, 0.4508, 0.2522], ["O", 0.7447, 0.1609, 0.4542], ["O", 0.8553, 0.2553, 0.6722], ["Zn", 0.1792, 0.0528, 0.5602], ["O", 0.4137, 0.7114, 0.3589], ["O", 0.744, 0.3494, 0.8843], ["O", 0.305, 0.0551, 0.7189], ["Sc", 0.2929, 0.9328, 0.6545], ["Zn", 0.4646, 0.6196, 0.5405], ["O", 0.5147, 0.8588, 0.4573], ["Sc", 0.3158, 0.9506, 0.7896], ["O", 0.6212, 0.7948, 0.2521], ["Zn", 0.6622, 0.2433, 0.3251], ["O", 0.1553, 0.4466, 0.758], ["O", 0.2465, 0.7477, 0.6901], ["O", 0.1544, 0.1742, 0.2155], ["O", 0.8229, 0.6108, 0.6577], ["Zn", 0.2221, 0.5255, 0.4563], ["Zn", 0.2349, 0.3682, 0.2364], ["Sc", 0.404, 0.3336, 0.3328], ["O", 0.2349, 0.7093, 0.4521], ["Sc", 0.8739, 0.3746, 0.4164], ["O", 0.621, 0.2828, 0.6772], ["O", 0.4021, 0.5256, 0.4613], ["O", 0.9368, 0.1265, 0.2846], ["Zn", 0.6353, 0.224, 0.8312], ["O", 0.7552, 0.6937, 0.4219], ["O", 0.2104, 0.8145, 0.5803], ["O", 0.6449, 0.7558, 0.5091], ["O", 0.3914, 0.2377, 0.4117], ["O", 0.4689, 0.4123, 0.6832], ["O", 0.1139, 0.7872, 0.7852], ["O", 0.9865, 0.9027, 0.5623], ["Sc", 0.8657, 0.4761, 0.8152], ["O", 0.3637, 0.7899, 0.7961], ["Zn", 0.364, 0.0317, 0.3263], ["Zn", 0.7187, 0.0606, 0.3832], ["O", 0.7354, 0.7996, 0.6382], ["O", 0.2199, 0.881, 0.3707], ["Sc", 0.2372, 0.6365, 0.623], ["O", 0.668, 0.9514, 0.73], ["Sc", 0.5511, 0.1619, 0.4612], ["Sc", 0.3991, 0.3426, 0.4838], ["Zn", 0.8432, 0.975, 0.7724], ["Sc", 0.1641, 0.6381, 0.7668], ["O", 0.0719, 0.0948, 0.3903], ["Sc", 0.1848, 0.3483, 0.5822], ["Sc", 0.9888, 0.4534, 0.543], ["O", 0.5295, 0.057, 0.3633], ["O", 0.8629, 0.9852, 0.4685], ["O", 0.2417, 0.3505, 0.8712], ["Sc", 0.4601, 0.6318, 0.2953], ["Sc", 0.687, 0.9702, 0.507], ["O", 0.7119, 0.8904, 0.3665], ["Sc", 0.5229, 0.7687, 0.7718], ["O", 0.2152, 0.3301, 0.3186], ["Sc", 0.8381, 0.4366, 0.6656], ["O", 0.2742, 0.2592, 0.7601], ["Zn", 0.7283, 0.4469, 0.5127], ["O", 0.518, 0.0103, 0.6515], ["O", 0.9966, 0.9343, 0.78], ["O", 0.856, 0.6528, 0.8401], ["O", 0.3051, 0.1409, 0.2954], ["O", 0.2188, 0.4528, 0.6513], ["Sc", 0.5636, 0.1787, 0.594], ["Sc", 0.9775, 0.2663, 0.7382], ["O", 0.0599, 0.3559, 0.422], ["O", 0.4595, 0.5635, 0.7944], ["Sc", 0.6603, 0.1332, 0.717], ["Zn", 0.7935, 0.9347, 0.2862], ["Sc", 0.029, 0.8491, 0.8482], ["Sc", 0.7159, 0.5238, 0.3728], ["O", 0.1989, 0.1761, 0.4954], ["O", 0.4366, 0.7592, 0.5823], ["O", 0.5513, 0.0453, 0.5347], ["O", 0.5371, 0.5533, 0.3555], ["O", 0.7776, 0.3334, 0.5752], ["O", 0.9891, 0.1817, 0.8116], ["O", 0.9937, 0.2637, 0.5401], ["O", 0.2855, 0.5646, 0.2424], ["Zn", 0.0249, 0.2808, 0.339], ["Sc", 0.9848, 0.7271, 0.6004], ["Zn", 0.8447, 0.2, 0.5969], ["Sc", 0.094, 0.0881, 0.2964], ["O", 0.0512, 0.8736, 0.6662], ["O", 0.3921, 0.4194, 0.564], ["O", 0.0177, 0.0049, 0.8913], ["O", 0.6202, 0.4004, 0.7953], ["O", 0.5357, 0.2894, 0.5213], ["O", 0.0542, 0.5305, 0.8415], ["O", 0.148, 0.1675, 0.6186], ["O", 0.2402, 0.0244, 0.8454], ["H", 0.62, 0.7919, 0.2123], ["H", 0.2139, 0.5905, 0.2408], ["H", 0.2333, 0.164, 0.2045], ["H", 0.5172, 0.4447, 0.233], ["H", 0.6944, 0.863, 0.8662], ["H", 0.7874, 0.3197, 0.9119], ["H", 0.3267, 0.425, 0.8539], ["H", 0.9487, 0.016, 0.9116]]}, "structure_after_r2scan": {"lattice_angstrom": [[10.97, 0.0, 0.0], [-5.485, 9.5, 0.0], [0.0, 0.0, 24.2]], "sites_fractional": [["W", 0.1754, 0.6237, 0.0545], ["S", 0.8446, 0.2903, 0.9917], ["S", 0.8411, 0.29, 0.1199], ["W", 0.342, 0.9569, 0.0541], ["S", 0.0089, 0.6237, 0.9894], ["S", 0.0093, 0.6244, 0.1195], ["W", 0.1749, 0.1235, 0.0541], ["S", 0.842, 0.7899, 0.9893], ["S", 0.8419, 0.7911, 0.119], ["W", 0.3423, 0.4568, 0.0539], ["S", 0.0093, 0.1268, 0.9903], ["S", 0.0067, 0.1209, 0.1191], ["W", 0.5082, 0.79, 0.0537], ["S", 0.1745, 0.4563, 0.9898], ["S", 0.1767, 0.4569, 0.1197], ["W", 0.51, 0.2907, 0.0537], ["S", 0.1751, 0.9567, 0.9893], ["S", 0.1757, 0.9576, 0.1192], ["W", 0.6753, 0.6238, 0.0544], ["S", 0.3426, 0.2899, 0.989], ["S", 0.3439, 0.2906, 0.1178], ["W", 0.8419, 0.9574, 0.0536], ["S", 0.5087, 0.6232, 0.9889], ["S", 0.5084, 0.6239, 0.1188], ["W", 0.6748, 0.1229, 0.0545], ["S", 0.3409, 0.7897, 0.989], ["S", 0.3426, 0.7908, 0.1191], ["W", 0.8423, 0.458, 0.0548], ["S", 0.5092, 0.1234, 0.989], ["S", 0.5085, 0.1237, 0.119], ["W", 0.0089, 0.7904, 0.0544], ["S", 0.6764, 0.4586, 0.9895], ["S", 0.675, 0.4573, 0.1194], ["W", 0.0095, 0.2901, 0.0557], ["S", 0.6752, 0.9573, 0.9887], ["S", 0.675, 0.956, 0.1188], ["Zn", 0.1341, 0.0814, 0.7181], ["Sc", 0.6564, 0.6055, 0.8155], ["Sc", 0.0208, 0.1871, 0.464], ["Zn", 0.1122, 0.4053, 0.8443], ["O", 0.5174, 0.1218, 0.7784], ["O", 0.9457, 0.557, 0.7385], ["Sc", 0.3788, 0.8588, 0.3981], ["O", 0.0154, 0.5628, 0.6159], ["O", 0.4815, 0.6845, 0.6931], ["Sc", 0.8925, 0.9046, 0.3889], ["Sc", 0.8376, 0.7967, 0.5021], ["O", 0.603, 0.3819, 0.3145], ["Zn", 0.3675, 0.2933, 0.625], ["Sc", 0.3308, 0.4701, 0.7242], ["O", 0.8289, 0.636, 0.5433], ["O", 0.3454, 0.0041, 0.4674], ["Sc", 0.4732, 0.2786, 0.7398], ["Sc", 0.9231, 0.9888, 0.6292], ["O", 0.7609, 0.0161, 0.59], ["O", 0.9406, 0.8978, 0.3107], ["Sc", 0.3561, 0.863, 0.521], ["O", 0.7382, 0.7127, 0.7462], ["O", 0.8053, 0.2791, 0.7782], ["Sc", 0.2091, 0.0493, 0.4276], ["Sc", 0.6443, 0.6276, 0.6749], ["O", 0.8241, 0.2591, 0.347], ["Sc", 0.5612, 0.7138, 0.4191], ["O", 0.0211, 0.8643, 0.4477], ["O", 0.1965, 0.5372, 0.5425], ["O", 0.9607, 0.0919, 0.7041], ["Sc", 0.1702, 0.1775, 0.8353], ["O", 0.3533, 0.1187, 0.6014], ["O", 0.6827, 0.3856, 0.4306], ["O", 0.6848, 0.8269, 0.8317], ["Sc", 0.0551, 0.712, 0.4204], ["Sc", 0.5858, 0.8703, 0.644], ["O", 0.912, 0.5652, 0.3703], ["O", 0.9561, 0.5351, 0.4757], ["Sc", 0.945, 0.7494, 0.7317], ["O", 0.4388, 0.4638, 0.2524], ["O", 0.7418, 0.1718, 0.4548], ["O", 0.8566, 0.264, 0.6749], ["Zn", 0.1781, 0.0632, 0.5607], ["O", 0.412, 0.7221, 0.3592], ["O", 0.7486, 0.3534, 0.8865], ["O", 0.3054, 0.0628, 0.7204], ["Sc", 0.2925, 0.9425, 0.6554], ["Zn", 0.4615, 0.6276, 0.541], ["O", 0.5133, 0.871, 0.4568], ["Sc", 0.3181, 0.9603, 0.7916], ["O", 0.6228, 0.8102, 0.2522], ["Zn", 0.6593, 0.2547, 0.3249], ["O", 0.1553, 0.4563, 0.7574], ["O", 0.2452, 0.756, 0.6903], ["O", 0.1627, 0.1954, 0.2154], ["O", 0.8222, 0.6195, 0.6599], ["Zn", 0.2196, 0.5349, 0.4569], ["Zn", 0.2288, 0.3846, 0.2391], ["Sc", 0.401, 0.3447, 0.3336], ["O", 0.2314, 0.7189, 0.4525], ["Sc", 0.8695, 0.3843, 0.4163], ["O", 0.622, 0.2912, 0.6784], ["O", 0.4, 0.5357, 0.4615], ["O", 0.9374, 0.1408, 0.283], ["Zn", 0.6396, 0.2355, 0.8309], ["O", 0.752, 0.7044, 0.4223], ["O", 0.2084, 0.8232, 0.581], ["O", 0.6417, 0.7665, 0.5098], ["O", 0.3873, 0.2475, 0.4116], ["O", 0.47, 0.4211, 0.683], ["O", 0.1161, 0.7987, 0.7855], ["O", 0.9853, 0.9124, 0.5628], ["Sc", 0.8687, 0.4868, 0.8177], ["O", 0.3619, 0.797, 0.7967], ["Zn", 0.3589, 0.0426, 0.3275], ["Zn", 0.7122, 0.069, 0.3844], ["O", 0.7362, 0.8103, 0.639], ["O", 0.2152, 0.8909, 0.3712], ["Sc", 0.2352, 0.6457, 0.623], ["O", 0.6635, 0.956, 0.7291], ["Sc", 0.5481, 0.1703, 0.4613], ["Sc", 0.3985, 0.3526, 0.484], ["Zn", 0.8268, 0.9496, 0.7623], ["Sc", 0.1635, 0.6473, 0.7669], ["O", 0.0687, 0.1051, 0.3903], ["Sc", 0.1824, 0.3573, 0.582], ["Sc", 0.9852, 0.461, 0.5435], ["O", 0.5253, 0.0697, 0.3652], ["O", 0.8593, 0.9947, 0.4685], ["O", 0.2635, 0.3763, 0.8713], ["Sc", 0.4629, 0.6467, 0.2957], ["Sc", 0.6842, 0.9805, 0.508], ["O", 0.7099, 0.902, 0.3662], ["Sc", 0.5184, 0.774, 0.772], ["O", 0.2109, 0.3384, 0.3201], ["Sc", 0.8393, 0.4454, 0.6674], ["O", 0.2747, 0.2675, 0.7605], ["Zn", 0.7277, 0.4559, 0.5131], ["O", 0.5171, 0.0194, 0.6518], ["O", 0.9934, 0.9401, 0.7798], ["O", 0.8577, 0.664, 0.8391], ["O", 0.3038, 0.1526, 0.2943], ["O", 0.2205, 0.464, 0.6505], ["Sc", 0.5627, 0.1883, 0.5947], ["Sc", 0.9753, 0.2693, 0.7438], ["O", 0.0556, 0.3659, 0.4224], ["O", 0.4603, 0.5703, 0.7932], ["Sc", 0.6601, 0.1416, 0.7175], ["Zn", 0.7933, 0.9491, 0.287], ["Sc", 0.0311, 0.8619, 0.8478], ["Sc", 0.713, 0.5347, 0.3726], ["O", 0.1966, 0.1856, 0.4954], ["O", 0.4341, 0.7684, 0.5821], ["O", 0.5474, 0.0537, 0.535], ["O", 0.5345, 0.5644, 0.3557], ["O", 0.7757, 0.3414, 0.5764], ["O", 0.0047, 0.2047, 0.8181], ["O", 0.99, 0.2711, 0.5406], ["O", 0.2806, 0.5807, 0.2462], ["Zn", 0.0199, 0.2885, 0.3403], ["Sc", 0.9829, 0.7365, 0.6013], ["Zn", 0.8449, 0.2101, 0.5994], ["Sc", 0.0929, 0.1004, 0.2964], ["O", 0.0508, 0.8828, 0.6669], ["O", 0.3894, 0.4274, 0.564], ["O", 0.0125, 0.0156, 0.8892], ["O", 0.6242, 0.4125, 0.7957], ["O", 0.5338, 0.2988, 0.5215], ["O", 0.0582, 0.542, 0.8428], ["O", 0.1454, 0.1766, 0.6191], ["O", 0.2416, 0.0348, 0.8473], ["H", 0.6213, 0.8152, 0.2125], ["H", 0.2082, 0.6028, 0.2547], ["H", 0.2495, 0.1931, 0.2128], ["H", 0.5128, 0.4556, 0.2346], ["H", 0.6829, 0.869, 0.8664], ["H", 0.798, 0.3179, 0.9082], ["H", 0.3445, 0.4483, 0.8505], ["H", 0.9349, 0.0311, 0.8819]]}, "definitions": "The barrier for holes is the channel's valence edge less the insulator's, and that for electrons is the insulator's conduction edge less the channel's. By our own rule, the glass's valence edge passes over one filled level for every 20 anions, which in oxides usually puts it 0.2 to 0.7 eV under the highest, and with nitrogen can put it further. Its conduction edge passes over up to as many empty levels that are spread over fewer than ten atoms.", "run_times": ["r²SCAN and HSE06 on the channel in our DFT code, 2 runs (3 to 12 atoms): 22 to 28 s each on 16 vCPUs (AMD EPYC, Intel Xeon).", "melt, quench and vibrations of the glass with PET-MAD, 6 runs (115 atoms): 2,001 to 2,467 s each on 4 vCPUs (AMD EPYC).", "r²SCAN relaxation of the glass in our DFT code, 6 runs (115 atoms): 135 to 514 s each on 16 vCPUs (AMD EPYC, Intel Xeon).", "levels of the glass in our DFT code, once with HSE06 and twice with dielectric-dependent PBE0, 6 runs (115 atoms): 299 to 653 s each on 16 vCPUs (AMD EPYC, Intel Xeon).", "melt and quench of the film with PET-MAD, 16 runs (139 atoms): 829 to 2,137 s each on 4 vCPUs (AMD EPYC, Intel Xeon).", "relaxation of the sheet on the film with PET-MAD and D3, 16 runs (175 atoms): 298 to 746 s each on 4 vCPUs (AMD EPYC, Intel Xeon).", "r²SCAN+rVV10 relaxation of the stack in our DFT code, 16 runs (175 atoms): 51 to 235 s each on 16 vCPUs (AMD EPYC, Intel Xeon)."]}